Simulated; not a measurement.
{"formula": "CsNO2", "space_group": "P3_121", "property": "shifts of the vibrations at Γ with pressure", "method": {"name": "harmonic modes at Γ, from force constants by perturbation theory in r²SCAN, in cells with 2% less and more volume, with the shape and atoms relaxed", "program": "The DFT code, with our own scripts for the modes and their slopes", "known_error": "In our tests on 14 insulators without moments, half of 62 measured slopes, all under 10 cm⁻¹ per GPa, were met within 0.4, and nine in ten within 1.1."}, "notes": ["A Grüneisen parameter is −d ln ν/d ln V, and a slope is that times the frequency over the bulk modulus, both at zero pressure and 0 K.", "Under 50 cm⁻¹ neither a Grüneisen parameter nor a slope counts as a value, since a small error in the forces can change them much.", "In our tests, two codes' Grüneisen parameters differed by up to 0.15 for lines above 170 cm⁻¹, and mostly by up to 0.4 for those from 90 to 150, and none under 90 was compared. For a line near 90 cm⁻¹ that pressure softens fast, they were −5.9 and −4.4.", "Polar modes are taken at their transverse frequencies.", "The remaining notes are on the crystal's structure and ground state.", "The gap in r²SCAN is typically 20 to 30% too narrow, by our tests."], "caution": "Some of these results are doubtful; see the notes after them.", "structure": {"cell": {"a": 5.934, "c": 7.889}, "sites": [["Cs", "3a", 0.303, 0, "1/3"], ["N", "3b", 0.3166, 0, "5/6"], ["O", "6c", 0.1087, 0.4847, 0.0524]], "relaxed_in": "r²SCAN", "starting_structure": "a calculated one from the Materials Project"}, "values": {"highest_mode_slope_cm-1_per_GPa": 5.7, "highest_mode_gruneisen_parameter": 0.08, "least_gruneisen_parameter_of_modes_from_50_cm-1": 0.06, "modes": [{"frequency_cm-1": 37, "symmetry": "A2", "allowed_in": "infrared", "gruneisen_parameter": null, "slope_cm-1_per_GPa": null, "kinetic_energy_and_motion": "Cs 66%, O 31%"}, {"frequency_cm-1": 44, "symmetry": "E", "allowed_in": "Raman and infrared", "gruneisen_parameter": null, "slope_cm-1_per_GPa": null, "kinetic_energy_and_motion": "O 61%, Cs 30%; turns NO₂ groups"}, {"frequency_cm-1": 53, "symmetry": "E", "allowed_in": "Raman and infrared", "gruneisen_parameter": 1.5, "slope_cm-1_per_GPa": 4.2, "kinetic_energy_and_motion": "Cs 89%"}, {"frequency_cm-1": 60, "symmetry": "A1", "allowed_in": "Raman", "gruneisen_parameter": 1.9, "slope_cm-1_per_GPa": 6.3, "kinetic_energy_and_motion": "Cs 91%"}, {"frequency_cm-1": 63, "symmetry": "E", "allowed_in": "Raman and infrared", "gruneisen_parameter": 1.1, "slope_cm-1_per_GPa": 3.7, "kinetic_energy_and_motion": "Cs 66%, O 24%"}, {"frequency_cm-1": 69, "symmetry": "A2", "allowed_in": "infrared", "gruneisen_parameter": 0.6, "slope_cm-1_per_GPa": 2.3, "kinetic_energy_and_motion": "O 52%, Cs 30%, N 19%"}, {"frequency_cm-1": 84, "symmetry": "A1", "allowed_in": "Raman", "gruneisen_parameter": 3.0, "slope_cm-1_per_GPa": 13.7, "kinetic_energy_and_motion": "O 69%, N 25%; shifts NO₂ groups"}, {"frequency_cm-1": 90, "symmetry": "E", "allowed_in": "Raman and infrared", "gruneisen_parameter": 3.0, "slope_cm-1_per_GPa": 14.4, "kinetic_energy_and_motion": "O 55%, N 24%, Cs 20%; shifts NO₂ groups"}, {"frequency_cm-1": 97, "symmetry": "A2", "allowed_in": "infrared", "gruneisen_parameter": 3.0, "slope_cm-1_per_GPa": 15.5, "kinetic_energy_and_motion": "O 61%, Cs 24%; shifts NO₂ groups"}, {"frequency_cm-1": 105, "symmetry": "E", "allowed_in": "Raman and infrared", "gruneisen_parameter": 2.4, "slope_cm-1_per_GPa": 13.7, "kinetic_energy_and_motion": "O 71%, N 21%; shifts NO₂ groups"}, {"frequency_cm-1": 126, "symmetry": "E", "allowed_in": "Raman and infrared", "gruneisen_parameter": 2.3, "slope_cm-1_per_GPa": 16.0, "kinetic_energy_and_motion": "O 56%, N 35%; shifts NO₂ groups"}, {"frequency_cm-1": 127, "symmetry": "A1", "allowed_in": "Raman", "gruneisen_parameter": 2.1, "slope_cm-1_per_GPa": 14.7, "kinetic_energy_and_motion": "O 94%; turns NO₂ groups"}, {"frequency_cm-1": 134, "symmetry": "A2", "allowed_in": "infrared", "gruneisen_parameter": 2.2, "slope_cm-1_per_GPa": 15.6, "kinetic_energy_and_motion": "N 47%, O 47%; shifts NO₂ groups"}, {"frequency_cm-1": 144, "symmetry": "E", "allowed_in": "Raman and infrared", "gruneisen_parameter": 1.9, "slope_cm-1_per_GPa": 14.8, "kinetic_energy_and_motion": "O 89%; turns NO₂ groups"}, {"frequency_cm-1": 177, "symmetry": "E", "allowed_in": "Raman and infrared", "gruneisen_parameter": 1.23, "slope_cm-1_per_GPa": 11.8, "kinetic_energy_and_motion": "N 51%, O 48%; turns NO₂ groups"}, {"frequency_cm-1": 188, "symmetry": "A2", "allowed_in": "infrared", "gruneisen_parameter": 1.08, "slope_cm-1_per_GPa": 11.0, "kinetic_energy_and_motion": "O 54%, N 46%; turns NO₂ groups"}, {"frequency_cm-1": 823, "symmetry": "E", "allowed_in": "Raman and infrared", "gruneisen_parameter": 0.06, "slope_cm-1_per_GPa": 2.6, "kinetic_energy_and_motion": "O 81%, N 19%; bends NO₂ groups"}, {"frequency_cm-1": 823, "symmetry": "A1", "allowed_in": "Raman", "gruneisen_parameter": 0.06, "slope_cm-1_per_GPa": 2.6, "kinetic_energy_and_motion": "O 82%, N 18%; bends NO₂ groups"}, {"frequency_cm-1": 1246, "symmetry": "A2", "allowed_in": "infrared", "gruneisen_parameter": 0.08, "slope_cm-1_per_GPa": 5.3, "kinetic_energy_and_motion": "N 62%, O 38%; stretches N–O antisymmetrically"}, {"frequency_cm-1": 1274, "symmetry": "E", "allowed_in": "Raman and infrared", "gruneisen_parameter": 0.07, "slope_cm-1_per_GPa": 5.2, "kinetic_energy_and_motion": "N 62%, O 38%; stretches N–O antisymmetrically"}, {"frequency_cm-1": 1349, "symmetry": "E", "allowed_in": "Raman and infrared", "gruneisen_parameter": 0.07, "slope_cm-1_per_GPa": 5.3, "kinetic_energy_and_motion": "N 52%, O 48%; stretches N–O symmetrically"}, {"frequency_cm-1": 1351, "symmetry": "A1", "allowed_in": "Raman", "gruneisen_parameter": 0.08, "slope_cm-1_per_GPa": 5.7, "kinetic_energy_and_motion": "N 52%, O 48%; stretches N–O symmetrically"}], "bulk_modulus_GPa": 19, "percent_change_of_axes_for_1_percent_of_volume": {"a": 0.34, "c": 0.31}}, "ground_state": {"method": "r²SCAN", "program": "dft", "energy_above_hull_meV_per_atom": 0, "magnetic_order": "none"}, "notes_on_the_results": {"notes": ["In its harmonic spectrum, by frozen waves, a mode at Γ or on the zone's boundary is too soft, beside the calculation's noise, to be sure of its frequency or that it's real."]}, "run_times": {"this_property": ["r²SCAN relaxation in a fixed cell, 5 runs (12 atoms, 240 k-points): from 12 s (4 steps) to 18 s (6 steps) on 16 vCPUs, summing to 71 s.", "r²SCAN DFPT Γ-point phonons with their ground state, 3 runs (12 atoms, 100 k-points): 34 to 61 s each on 16 vCPUs (Intel Xeon), summing to 2.2 min.", "Together these used 54 vCPU-minutes."]}}